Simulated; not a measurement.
{"formula": "Ce4OS6", "space_group": "P6_3mc", "property": "plasma frequency and Fermi velocity", "method": {"name": "r²SCAN", "program": "The DFT code and BoltzTraP2 26.3.1", "known_error": "In our tests on 28 metals, its plasma frequencies missed the measured ones by 13% in the median and were mostly too high, most of all in the magnets Fe and FeSn, at 1.7 and 2.6 times the measured."}, "notes": ["BoltzTraP2 interpolated the bands from 112 irreducible k-points. The sums over the Fermi surface are at 300 K, without spin–orbit coupling. The plasma frequency is Drude's, unscreened. All electrons are taken to have one mean free path λ, which isn't calculated. Correlations that make electrons heavier are left out.", "These are the figures of the magnetic order that is given, and can change much with that order.", "Where Ce's 4f states lie at the Fermi level, their correlation can make the real velocity and plasma frequency far lower.", "The remaining notes are on the crystal's structure and ground state.", "r²SCAN leaves the 4f electron of trivalent Ce at the Fermi level, which can make an insulator a metal. A partly filled 4f shell has several states in r²SCAN, and a calculation can end in one that is up to 0.1 eV per atom above the lowest.", "r²SCAN can give a metal moments that are too large, or that the real one lacks, and can choose the wrong order."], "caution": "Some of these results are doubtful; see the notes after them.", "structure": {"cell": {"a": 9.038, "c": 6.862}, "sites": [["Ce", "2b", "1/3", "2/3", 0], ["Ce", "6c", 0.1905, 0.8095, 0.4538], ["O", "2b", "1/3", "2/3", 0.3434], ["S", "6c", 0.1389, 0.8611, 0.0666], ["S", "6c", 0.4671, 0.5329, 0.7316]], "relaxed_in": "r²SCAN", "starting_structure": "a calculated one from the Alexandria database"}, "values": {"plasma_frequency_eV": 0.29, "rms_fermi_velocity_1e5_m_per_s": 0.21, "resistivity_times_mean_free_path_1e-16_ohm_m2": 153, "lowest_plasma_frequency_eV": 0.16, "highest_plasma_frequency_eV": 0.46, "resistivity_times_mean_free_path_along_best_axis_1e-16_ohm_m2": 74.0, "resistivity_times_mean_free_path_along_worst_axis_1e-16_ohm_m2": 326, "spin_polarisation_of_current_percent": 100}, "ground_state": {"method": "r²SCAN", "program": "dft", "energy_above_hull_meV_per_atom": 12, "magnetic_order": "ferromagnetic", "kind_of_order_is_decided_in_this_method": false}, "notes_on_the_results": {"notes": ["The plasma frequency is 0.16 eV in the ab plane and 0.46 along c, with a root mean square of 0.29.", "The resistivity times λ is 326 × 10⁻¹⁶ Ω m² in the ab plane and 74.0 along c, with a harmonic mean of 153.", "The mean plasma frequency is 0.29 eV for the majority spin and 0.00 eV for the minority spin, which add in squares. In these sums the two spins have 1.67 and 0.00 states per eV and atom. With one relaxation time, the current's spin polarisation is 100%, in favour of the majority spin.", "A plasma frequency under 0.2 eV may be mostly the k-mesh's noise.", "The remaining notes are on the crystal's structure and ground state.", "The magnetic order is undecided, since the runs disagree on how the lowest states rank."]}, "run_times": {"this_property": ["r²SCAN single point with band energies, 5 runs (22 atoms, 288 k-points, spin-polarised): from 9.1 min (bands at 60 k-points) to 28 min (bands at 320 k-points) on 16 vCPUs, summing to 98 min.", "BoltzTraP2, band interpolation and Boltzmann transport, 3 runs (22 atoms, 12 bands): from 3 s (20 irreducible k-points) to 3 s (112 irreducible k-points) on 4 vCPUs (Intel Xeon), summing to 9 s.", "Together these used 26 vCPU-hours."]}}